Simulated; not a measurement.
{"step": "HCN* → CN* + H*", "face": "W(110)", "about": "Part of a network of reactions for the thermal atomic layer deposition of W on itself. The slab was cut from the crystal at rev-vdW-DF2's lattice (a = 3.172 Å), and is 6.7 Å thick, with its lowest 50% of atoms held. In rev-vdW-DF2's tests of this slab with Cl, CO and an adatom, a finer k-mesh than the energies' moved an energy of adsorption by up to 0.04 eV (2.1%), a wider cell (where the site was the same) by 0.010 eV (0.5%), and more held layers by 0.02 eV (0.8%), where the percentages are of those energies' mean size.", "method": "Plane-wave PAW DFT in our DFT code. rev-vdW-DF2 made the structures and vibrations, from starts that learned potentials proposed, and r²SCAN+rVV10, optB88-vdW and RPBE are single points on those structures. optB88-vdW is close kin to rev-vdW-DF2, so their agreement shows little, and RPBE has no dispersion, so it binds large fragments too weakly. A star marks what is adsorbed. Each fragment is alone in its cell on a clean face, where a film that grows is crowded and rough. Energies are electronic, with no zero-point energy unless they say so. The slab is W64, with its lowest 32 atoms held, in a cell of 1.14 nm² by 22.5 Å, with a dipole correction. Its k-mesh is 3×3 for structures and 3×3 for energies, which are extrapolated from a Gaussian smearing of 0.2 eV. Each energy had a search for lower electronic states. rev-vdW-DF2's also tested for a magnet, and the other methods have spin only where it found one. Wavenumbers are with the slab held still, so by the reduced mass the stretch of a bond to one of its atoms is too low, by up to about half where that atom is much the lighter. Reactants and products are each at their lowest found, and apart, from runs that aren't among those timed here. Free molecules and solids were relaxed in rev-vdW-DF2 too, in cells and meshes of their own, and each method has one cutoff for them and the slab. Atoms count as bonded within 1.22 times the sum of their covalent radii plus 0.1 Å, and hollows of different stacking aren't told apart.", "search": "The learned potential PET-MAD began 18 scans and 40 guesses with the bonds half made, and refined the lowest, which it also tried at 24 other places. Another learned potential climbed from 32 copies of the lowest tops. DFT tried 1 of the lowest paths, and a lower one may exist. Moves between sites and conformers are taken to be faster than the step. One calculator jumped between all these structures, which is the likely cause of any warning on its trajectory's energy.", "known_errors": ["Against 15 barriers of small molecules on Ru, Rh, Ir and NiAl, derived from measurements (three are those of functionals that match molecular beams, one of them RPBE), the mean absolute error was 0.41 eV (46% of the mean size) in rev-vdW-DF2, 0.50 (55%) in r²SCAN+rVV10, 0.35 (39%) in optB88-vdW and 0.16 (18%) in RPBE. On average rev-vdW-DF2 put the 7 from the gas 0.56 eV (77%) too low, the 5 splittings on the surface 0.29 eV (31%) too low and the 3 recombinations 0.28 eV (22%) too high. In rev-vdW-DF2, 29 differences between them of over 0.2 eV (0.87 on average) were 58% off, and 86% had the right sign. So rev-vdW-DF2 missed our pass mark (0.2 eV and 25%, with differences under 50% off and 85% right in sign). RPBE met it. Trends between faces are barely tested. No measured case had a halogen, a precursor or a large ligand, or was on Mo or a silicide.", "A random 162 steps were searched again on PET-MAD alone, about three times as hard and from another seed. In rev-vdW-DF2 its top was over 0.1 eV lower (about 14% of a typical barrier) in 24, and that much higher in 11. Only 10 of the lower ones were converged saddles that lead to the products, and those were at most 0.5 eV lower.", "As a test of the program alone, VASP made r²SCAN+rVV10 single points on the same structures for 1099 steps of smaller fragments without spin. Its barriers differed from our DFT code's by a mean 0.004 eV (0.6% of their mean size), and by at most 0.03."], "outcome": "The top is a saddle that was converged on DFT's forces, with a negative curvature along its mode. DFT relaxations from its two sides gave the structures before and after it. Those could stop at 0.05 eV/Å, so either may be a shelf and no true minimum.", "top_above_the_reactants_eV": {"rev-vdW-DF2": 1.19, "r²SCAN+rVV10": 1.24, "optB88-vdW": 1.22, "RPBE": 1.24, "range": "0.05 eV, 4% of their mean size (0.05 eV without RPBE)"}, "top_above_the_free_molecule_eV": {"rev-vdW-DF2": -2.43, "r²SCAN+rVV10": -2.82, "optB88-vdW": -2.22, "RPBE": -1.62, "range": "1.20 eV, 53% of their mean size (0.60 eV without RPBE)", "signs": "agree"}, "reaction_energy_eV": {"rev-vdW-DF2": -0.06, "r²SCAN+rVV10": -0.16, "optB88-vdW": -0.03, "RPBE": -0.04, "range": "0.13 eV, of values near zero (0.13 eV without RPBE)", "signs": "too near zero to tell"}, "rates": {"about": "By transition-state theory, at kT/h over the highest in free energy of the top and the two sides, with no tunnelling, diffusion or count of equivalent paths. Where two fragments meet, a constant is per site, and is to be multiplied by both coverages. The adsorbate's atoms vibrate harmonically on a rigid slab, with imaginary modes and those under 50 cm⁻¹ raised to that, which understates the entropy of what is loosely bound.", "°C": [200, 300, 400], "forward": {"rev-vdW-DF2_zero_point_change_to_the_top_eV": -0.16, "rev-vdW-DF2_prefactor_over_the_top_at_300_°C_per_s": "1.4e+13", "log10_rate_constant_per_s": {"rev-vdW-DF2": [2.1, 4.1, 5.5], "r²SCAN+rVV10": [1.5, 3.6, 5.1], "optB88-vdW": [1.8, 3.8, 5.3], "RPBE": [1.5, 3.6, 5.1], "range": [0.6, 0.5, 0.4], "range_without_RPBE": [0.6, 0.5, 0.4]}}, "backward": {"rev-vdW-DF2_zero_point_change_to_the_top_eV": -0.05, "rev-vdW-DF2_prefactor_over_the_top_at_300_°C_per_s": "1.6e+13", "log10_rate_constant_per_s": {"rev-vdW-DF2": [0.4, 2.7, 4.3], "r²SCAN+rVV10": [-1.2, 1.3, 3.2], "optB88-vdW": [0.4, 2.7, 4.3], "RPBE": [0.1, 2.4, 4.1], "range": [1.6, 1.4, 1.1], "range_without_RPBE": [1.6, 1.4, 1.1]}}, "from_the_gas": {"about": "Of an ideal gas that is trapped at every collision, and then either leaves or takes this step, on 15 sites a nm².", "collisions_per_site_and_s_at_10_Pa": [16000.0, 14000.0, 13000.0], "log10_chance_per_collision": {"rev-vdW-DF2": [0.0, 0.0, 0.0], "r²SCAN+rVV10": [0.0, 0.0, 0.0], "optB88-vdW": [0.0, 0.0, 0.0], "RPBE": [0.0, 0.0, 0.0], "range": [0.0, 0.0, 0.0], "range_without_RPBE": [0.0, 0.0, 0.0]}}}, "in_rev-vdW-DF2": {"apart": {"HCN*": "C to 3 W; N to 3 W", "CN*": "C to 3 W; N to 3 W", "H*": "H to 3 W"}, "along_the_path": {"before": {"eV_against_the_top_on_the_structures_mesh": -1.2, "parting_C1–H2_Å": 1.1, "bonded": "C to 3 W; N to 3 W"}, "top": {"eV_against_the_top_on_the_structures_mesh": 0.0, "parting_C1–H2_Å": 1.61, "bonded": "C to 3 W; H to 1 W; N to 3 W"}, "after": {"eV_against_the_top_on_the_structures_mesh": -1.25, "parting_C1–H2_Å": 3.24, "bonded": "C to 3 W; H to 3 W; N to 3 W"}}, "at_the_top": {"bonds_to_the_slab_Å": {"C1–W(s)": [2.0, 2.2, 2.2], "H2–W(s)": [1.86], "N3–W(s)": [2.13, 2.3, 2.3]}, "own_bonds_Å": {"C1–N3": 1.31}, "bader_charge_e": -1.49, "bader_charges_e": {"C1": -0.13, "H2": -0.11, "N3": -1.26}, "work_function_eV": {"clean": 5.02, "with_it": 4.99}, "d_band_centre_of_the_bonded_atoms_when_clean_eV": 0.0, "largest_move_of_a_slab_atom_Å": 0.15, "wavenumbers_cm-1": "1040i 252 368 388 414 447 580 1325 1530", "structure_Å": "C1 0.00 0.00 1.26; H2 1.18 -0.84 1.98; N3 -1.06 0.75 1.44; W(s) -1.51 -0.98 -0.01; W(s) 1.35 -0.95 0.13; W(s) 0.42 1.75 -0.01; W(s) -2.40 1.70 0.08"}}, "notes": ["No barrier was sought between the gas and its adsorbed state."], "run_times": ["a search for a fragment's poses with the learned potential PET-MAD (67 atoms): 98 s on 16 vCPUs (AMD EPYC).", "a search for a step's saddles with the learned potential PET-MAD (67 atoms): 240 s on 16 vCPUs (AMD EPYC).", "rev-vdW-DF2 search for a saddle and its ends in our DFT code, with the learned potential PET-MAD choosing the steps (67 atoms): 641 s on 16 vCPUs (AMD EPYC).", "rev-vdW-DF2 relaxation of a slab in our DFT code (64 atoms): 78 s on 16 vCPUs (Intel Xeon).", "rev-vdW-DF2 single point on a slab in our DFT code, with a search for lower electronic states, 3 runs (64 to 67 atoms): 35 to 337 s each on 16 vCPUs (AMD EPYC).", "r²SCAN+rVV10 single point on a slab in our DFT code, with a search for lower electronic states, 2 runs (64 to 67 atoms): 196 to 516 s each on 16 vCPUs (AMD EPYC, Intel Xeon).", "optB88-vdW single point on a slab in our DFT code, with a search for lower electronic states, 2 runs (64 to 67 atoms): 62 to 75 s each on 16 vCPUs (AMD EPYC, Intel Xeon).", "RPBE single point on a slab in our DFT code, with a search for lower electronic states, 2 runs (64 to 67 atoms): 36 to 52 s each on 16 vCPUs (AMD EPYC).", "searches for saddles and their ends with a learned potential, and not DFT (67 atoms): 18 s on one shared H100.", "rev-vdW-DF2 force constants of an adsorbate by finite differences in our DFT code (67 atoms): 652 s on 16 vCPUs (Intel Xeon)."]}